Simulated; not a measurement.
{"formula": "NaPH2Se2", "space_group": "C2/m", "property": "electric field gradients and quadrupole couplings", "method": {"name": "r²SCAN+rVV10", "program": "dft", "known_error": "In our tests on 74 crystals, 83 quadrupole couplings of various elements lay typically 10% from the measured ones, and within 25% four times in five, though small ones can be far off."}, "notes": ["The gradients are for atoms at rest. Vzz is the tensor's principal value of largest size. A coupling is the size of eQVzz/h, for the isotope's tabulated quadrupole moment Q (Stone, IAEA, INDC(NDS)-0833, 2021). A site's number counts its element's sites in the structure's order.", "Our tests had no ²H.", "The remaining notes are on the crystal's structure and ground state.", "The gap in r²SCAN+rVV10 is typically 20 to 30% too narrow, by our tests."], "values": {"sites": {"Na": {"Vzz_1e21_V_per_m2": 0.72, "asymmetry": 0.51, "Vzz_axis": "at 22° to the line to its nearest atom, an H", "isotope": "23Na", "quadrupole_coupling_size_MHz": 1.81, "highest_NQR_line_MHz": 0.944}, "P": {"Vzz_1e21_V_per_m2": 1.24, "asymmetry": 0.35}, "H": {"Vzz_1e21_V_per_m2": 1.59, "asymmetry": 0.02, "isotope": "2H", "quadrupole_coupling_size_MHz": 0.11, "highest_NQR_line_MHz": 0.083}, "Se1": {"Vzz_1e21_V_per_m2": 50.1, "asymmetry": 0.02}, "Se2": {"Vzz_1e21_V_per_m2": 51.5, "asymmetry": 0.11}}}, "structure": {"cell": {"a": 9.831, "b": 7.527, "c": 6.675, "beta": 105.79}, "sites": [["Na", "4g", 0, 0.2231, 0], ["P", "4i", 0.313, 0, 0.2596], ["H", "8j", 0.0997, 0.3545, 0.6517], ["Se", "4i", 0.1272, 0, 0.3711], ["Se", "4i", 0.276, 0, 0.9232]], "relaxed_in": "r²SCAN+rVV10", "starting_structure": "a calculated one, made by putting other elements into a structure from the Materials Project or the Crystallography Open Database and relaxing it with the learned potential PET-OMat"}, "ground_state": {"method": "r²SCAN+rVV10", "program": "dft", "energy_above_hull_meV_per_atom": 6, "magnetic_order": "none"}, "run_times": {"this_property": ["r²SCAN+rVV10 single point with electric field gradients (12 atoms, 180 k-points): 7 s on 16 vCPUs (Intel Xeon)."]}}